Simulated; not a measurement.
{"formula": "Mg2Pb", "space_group": "Fm-3m", "property": "elastic stiffness", "method": {"name": "r²SCAN, from the stresses under strains of about 1% with the atoms relaxed, at 0 K", "program": "dft", "known_error": "In our tests of r²SCAN on semiconductors and insulators without moments, the bulk modulus was typically 6% from the measured one (167 crystals), and the shear modulus 4%, mostly too high (57)."}, "notes": ["The constants are the independent ones, in Voigt's notation.", "The first three moduli are a polycrystal's, as Hill's means of Reuss's and Voigt's bounds, and they give the sound speeds and the Debye temperature. The hydrostatic bulk modulus is a single crystal's, in the limit of zero pressure. The minimum conductivity is Cahill's estimate of what vibrations alone would carry in the same solid fully disordered, at high temperature, and isn't the crystal's.", "An elastically stable crystal can still have unstable vibrations.", "The values leave out spin–orbit coupling.", "The remaining notes are on the crystal's structure and ground state.", "Without spin–orbit coupling, the gap in r²SCAN of a compound of Pb, Bi or Po can be far wider than the real one, as it is in PbTe and Bi₂Te₃.", "With spin–orbit coupling a gap in r²SCAN is usually too narrow, so it needn't be nearer the real one than the gap without."], "structure": {"cell": {"a": 6.83}, "sites": [["Mg", "8c", 0.25, 0.25, 0.25], ["Pb", "4a", 0, 0, 0]], "relaxed_in": "r²SCAN", "starting_structure": "a measured one from the Crystallography Open Database"}, "values": {"bulk_modulus_GPa": 42.1, "shear_modulus_GPa": 32.9, "young_modulus_GPa": 78.3, "poisson_ratio": 0.19, "elastically_stable": true, "elastic_constants_GPa": {"C11": 79.9, "C12": 23.2, "C44": 36.4}, "density_g_per_cm3": 5.33, "hydrostatic_bulk_modulus_GPa": 42.1, "bulk_modulus_bounds_GPa": [42.1, 42.1], "shear_modulus_bounds_GPa": [32.6, 33.2], "universal_anisotropy_index": 0.08, "bulk_over_shear_modulus": 1.28, "young_moduli_along_x_y_z_GPa": [69.5, 69.5, 69.5], "linear_compressibilities_along_x_y_z_per_TPa": [7.92, 7.92, 7.92], "longitudinal_sound_speed_km_per_s": 4.01, "transverse_sound_speed_km_per_s": 2.48, "mean_sound_speed_km_per_s": 2.74, "debye_temperature_K": 273, "minimum_lattice_thermal_conductivity_W_per_m_K": 0.56}, "measured": ["Measured: C11 71.7 GPa.", "Measured: C12 22.1 GPa.", "Measured: C44 30.9 GPa.", "Measured: Debye temperature 274 K.", "Measured: Debye temperature 244 K (300 K).", "Measured: Debye temperature 244 K.", "Measured: Poisson's ratio 0.21.", "Measured: Young's modulus 68.2 GPa.", "Measured: bulk modulus 38.6 GPa.", "Measured: bulk modulus 38.6 GPa (Voigt average from measured stiffnesses).", "Measured: density 5.1 g/cm³ (antifluorite).", "Measured: shear modulus 28.3 GPa.", "Measured: shear modulus 28.4 GPa (Voigt average from measured stiffnesses)."], "ground_state": {"method": "r²SCAN", "program": "dft", "energy_above_hull_meV_per_atom": 0, "magnetic_order": "none"}, "run_times": {"this_property": ["r²SCAN relaxation in a fixed cell for the elastic constants (3 atoms, 15×15×15 k-mesh, 2 steps): 44 s on 16 vCPUs (Intel Xeon).", "r²SCAN relaxation in a fixed cell for the elastic constants (3 atoms, 15×15×15 k-mesh, 3 steps): 8 s on one H100 GPU.", "Together these used 12 vCPU-minutes and 8 s of an H100."]}}